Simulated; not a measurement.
{"property": "how strain changes a point defect's energies", "host": "fcc Al", "formula": "Al", "defect": "a vacancy of Al", "symbol": "v_Al", "method": "Plane-wave PAW DFT, in a supercell of 108 sites with 8×8×8 k-points, Methfessel–Paxton smearing of 0.2 eV and the defect's own symmetry, at 0 K and without vibrations, dispersion or spin–orbit coupling. It started on that site and was rattled and relaxed, and no other site was searched. PBEsol relaxed the atoms to 0.005 eV/Å without strain, and to 0.01 at each strain of the series. r²SCAN and RPBE each moved the atoms again, without strain. Each method has its own lattice and elastic constants, and its cutoff's middle is 390 eV in PBEsol, 450 eV in r²SCAN and 390 eV in RPBE. Each relaxed cell was searched for lower electronic states of that symmetry. A strained one starts from the unstrained structure and magnetic order, so another form may come lower under strain. Dipoles come from the stress less the perfect supercell's, averaged over the defect's own symmetry.", "known_error": "On about 4×4×4 k-points the main method (PBEsol, or RPBE in Fe, Co and Ni) missed 63 measured volumes of solutes and vacancies in elemental metals by just over 25% of their mean size on average, with every clear sign right, which narrowly fails a mark that was set beforehand. It was worst in iron and for both vacancies that were checked, whose contractions came out about twice the measured ones. No compound was checked. The series' departures from straight lines depend on the k-mesh, and are unsure.", "definitions": "Strain and stress are positive in tension. The conventional cell's a lies along x and its b in the plane of x and y, and tensors are listed as xx, yy, zz, yz, xz and xy. The elastic dipole is minus the formation energy's slope in the strain, with the atoms' chemical potentials fixed. The relaxation volume is that energy's slope in the pressure, where 1 Å³ is 6.24 meV/GPa. It's the crystal's change of volume at a fixed number of sites. An atom's listed neighbours are only its nearest, and may leave out bonds that are over about a tenth longer. So these volumes and the series leave out the new site that a vacancy's atom may take elsewhere, which its formation volume and enthalpy would include. Under biaxial strain the crystal is a film on the named plane with a free face, and under uniaxial stress a bar along the named direction with free sides, both by linear elasticity.", "notes": [], "host_crystal": {"space_group": "Fm-3m", "a_b_c_Å": {"PBEsol": [4.015, 4.015, 4.015], "r²SCAN": [3.994, 3.994, 3.994], "RPBE": [4.065, 4.065, 4.065]}, "volume_per_atom_Å3": {"PBEsol": 16.18, "r²SCAN": 15.93, "RPBE": 16.8}, "bulk_modulus_GPa": {"PBEsol": 82, "r²SCAN": 92, "RPBE": 76}, "elastic_constants_in_PBEsol_GPa": {"C11": 118, "C12": 64, "C44": 36}}, "structure_in_PBEsol": {"point_group_within_0.04_Å": "m-3m", "in_words": "A site of Al, which in the perfect crystal has 12 neighbours at a mean 2.84 Å, is empty, with 12 Al at 2.79 Å from its middle.", "nearest_atoms_Å": ["Al 1.97 1.97 0.00", "Al 1.97 0.00 1.97", "Al 1.97 0.00 -1.97", "Al -1.97 1.97 0.00", "Al -1.97 -1.97 0.00", "Al 0.00 -1.97 -1.97", "Al -1.97 0.00 1.97", "Al 0.00 1.97 1.97", "Al 0.00 -1.97 1.97", "Al 1.97 -1.97 0.00", "Al -1.97 0.00 -1.97", "Al 0.00 1.97 -1.97"]}, "elastic_dipole_eV": {"PBEsol": [-2.7, -2.7, -2.7, 0.0, 0.0, 0.0], "r²SCAN": [-2.3, -2.3, -2.3, 0.0, 0.0, 0.0], "RPBE": [-2.5, -2.5, -2.5, 0.0, 0.0, 0.0]}, "relaxation_volume_Å3": {"PBEsol": -5.3, "r²SCAN": -4.0, "RPBE": -5.4}, "slopes_of_the_formation_energy": {"meV_per_%_of_biaxial_strain": {"(1 1 1)": {"PBEsol": 30, "r²SCAN": 27, "RPBE": 28}}, "meV_per_%_of_strain_under_uniaxial_stress": {"[1 0 0]": {"PBEsol": 8, "r²SCAN": 8, "RPBE": 7}}}, "agreement_of_the_methods": "Each of the defect's volumes and slopes has 3 methods. Of the 3 that aren't close to zero, they agree on every sign, and their range is a median 10% of the largest size.", "series_in_PBEsol": {"hydrostatic_pressure": {"volume_change_%": [-1.5, 0.0, 1.5], "pressure_GPa": [1.28, 0.0, -1.19], "defect": {"change_in_formation_energy_meV": [-42, 0, 39], "mean_distance_from_an_empty_site_of_Al_to_its_neighbours_Å": [2.776, 2.789, 2.803]}}, "biaxial_strain_on_(1 1 1)": {"strain_%": [-2.0, -1.0, 0.0, 1.0, 2.0], "stress_GPa": [-3.16, -1.48, 0.0, 1.28, 2.36], "volume_change_per_unit_strain": 1.12, "defect": {"change_in_formation_energy_meV": [-58, -29, 0, 34, 60], "mean_distance_from_an_empty_site_of_Al_to_its_neighbours_Å": [2.766, 2.778, 2.789, 2.801, 2.812]}}, "uniaxial_stress_along_[1 0 0]": {"strain_%": [-1.0, 0.0, 1.0], "stress_GPa": [-0.74, 0.0, 0.73], "volume_change_per_unit_strain": 0.3, "defect": {"change_in_formation_energy_meV": [-6, 0, 11], "mean_distance_from_an_empty_site_of_Al_to_its_neighbours_Å": [2.786, 2.789, 2.792]}}}, "run_times": ["PBEsol relaxation, in the DFT code (107 atoms): 11 s on 16 vCPUs (AMD EPYC).", "PBEsol relaxation and search for lower states of the perfect supercell, in the DFT code (108 atoms): 41 s on 16 vCPUs (AMD EPYC).", "PBEsol relaxation and search for lower states, in the DFT code (107 atoms): 70 s on 16 vCPUs (AMD EPYC).", "PBEsol relaxations and searches for lower states under strain of the perfect supercell, in the DFT code, 3 runs (108 atoms): 75 to 304 s each on 16 vCPUs (AMD EPYC).", "PBEsol relaxations and searches for lower states under strain, in the DFT code, 3 runs (107 atoms): 123 to 640 s each on 16 vCPUs (AMD EPYC).", "r²SCAN relaxation and search for lower states of the perfect supercell, in the DFT code (108 atoms): 57 s on 16 vCPUs (AMD EPYC).", "r²SCAN relaxation and search for lower states, in the DFT code (107 atoms): 118 s on 16 vCPUs (AMD EPYC).", "RPBE relaxation and search for lower states of the perfect supercell, in the DFT code (108 atoms): 39 s on 16 vCPUs (AMD EPYC).", "RPBE relaxation and search for lower states, in the DFT code (107 atoms): 80 s on 16 vCPUs (AMD EPYC)."]}